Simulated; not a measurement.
{"formula": "Ti5PtSb3", "space_group": "P6_3/mcm", "property": "relaxed structure and formation energy", "method": {"name": "r²SCAN", "program": "dft", "known_error": "On compounds other than oxides and halides in our tests, it missed measured formation enthalpies by 0.06 eV per atom and volumes by 1.6% on average. Its competing phases and elements may have used any of our builds. Put on one zero, their energies agreed within 0.13 meV per atom in nine of ten, but about one magnetic run in fifty ended in another state."}, "notes": ["A learned potential took the relaxation's first steps, and DFT finished it. No distortion of lower symmetry was looked for, except any that an order of spins or orbitals brings, so the crystal may be unstable against one.", "The values with spin–orbit coupling rest on a further run, with no atom moved. All the others leave it out.", "The hull is built from a list of measured and predicted phases of these elements, in the same method. Most of those were relaxed by a learned potential and then loosely by DFT, which in a few left the potential's cell as it was.", "In our tests the cohesive energies of 22 transition metals missed by 0.4 eV per atom on average, and a compound carries its elements' errors in proportion.", "The states at the Fermi level are averaged over about 0.1 eV.", "A label such as Ti1 counts that element's sites, in the structure's order.", "The formation energy is relative to ω-Ti (lower in r²SCAN than its usual form), fcc Pt and rhombohedral Sb.", "Our list of phases has no other structure of this formula, so none was compared."], "structure": {"cell": {"a": 8.271, "c": 5.497}, "sites": [["Ti", "4d", "1/3", "2/3", 0], ["Ti", "6g", 0.2725, 0, 0.25], ["Pt", "2b", 0, 0, 0], ["Sb", "6g", 0.6145, 0, 0.25]], "relaxed_in": "r²SCAN", "before_relaxation": {"source": "a guess, made by putting other elements into a known structure and scaling its cell", "space_group": "P6_3/mcm", "cell": {"a": 8.21, "c": 5.462}, "sites": [["Ti", "4d", "1/3", "2/3", 0], ["Ti", "6g", 0.2608, 0, 0.25], ["Pt", "2b", 0, 0, 0], ["Sb", "6g", 0.6145, 0, 0.25]]}}, "values": {"formation_energy_eV_per_atom": -0.662, "energy_above_hull_meV_per_atom": 12, "cohesive_energy_eV_per_atom": 4.74, "band_gap_eV": 0.0, "states_at_fermi_level_per_eV_per_atom": 0.59, "unenhanced_sommerfeld_coefficient_mJ_per_K2_per_mol_of_atoms": 1.4, "density_g_per_cm3": 8.15, "volume_Å3_per_atom": 18.09, "magnetic_order": "none", "formation_energy_with_spin_orbit_eV_per_atom": -0.656, "band_gap_with_spin_orbit_eV": 0.0, "states_at_fermi_level_with_spin_orbit_per_eV_per_atom": 0.6, "dimensions_of_bonding": 3, "is_polar": false, "nearest_neighbours_Å": {"Ti–Pt": 2.64, "Ti–Ti": 2.75, "Ti–Sb": 2.83}, "neighbours": {"Ti1": "8 Ti (2 at 2.75 and 6 at 3.34 Å) and 6 Sb at 2.91 Å", "Ti2": "2 Pt at 2.64 Å, 5 Sb (1 at 2.83, 2 at 2.84 and 2 at 2.90 Å) and 4 Ti at 3.34 Å", "Pt": "6 Ti at 2.64 Å and 2 Pt at 2.75 Å", "Sb": "9 Ti at 2.83 to 2.91 Å and 2 Sb at 3.34 Å"}, "shortest_distances_of_other_pairs_Å": {"Pt–Sb": 3.47}, "lowest_mixture_of_other_formulas": [{"formula": "Ti10PtSb5", "space_group": "I422", "share_of_atoms": 0.762, "formation_energy_eV_per_atom": -0.636, "structure_is_by_analogy": true}, {"formula": "Ti3Pt4Sb4", "space_group": "I-42m", "share_of_atoms": 0.175, "formation_energy_eV_per_atom": -0.875, "structure_is_from": "OQMD"}, {"formula": "TiSb", "space_group": "P6_3/mmc", "share_of_atoms": 0.064, "formation_energy_eV_per_atom": -0.567, "structure_is_from": "the Materials Project"}], "energy_above_that_mixture_meV_per_atom": 12}, "notes_on_the_results": {"notes": ["No lower state came from starting with parallel or opposed spins."]}, "run_times": {"relaxation_and_ground_state": ["The learned potential PET-MAD, first guess at the structure, which DFT may not use (18 atoms): 18 s on 4 vCPUs (AMD EPYC).", "r²SCAN single point, 3 runs (18 atoms): from 8 s (175 k-points, light settings) to 16 s (324 k-points) on 4 vCPUs (AMD EPYC), summing to 40 s.", "r²SCAN single point, 9 runs (18 atoms, 175 k-points, spin-polarised, light settings): 10 to 76 s each on 16 vCPUs, summing to 3.8 min.", "r²SCAN relaxation (18 atoms, 175 k-points, 5 steps): 17 s on 16 vCPUs (Intel Xeon).", "r²SCAN single point with band energies (18 atoms, 175 k-points, bands at 78 k-points): 15 s on 16 vCPUs (AMD EPYC).", "r²SCAN single point with density of states (18 atoms, 96 k-points, 768-point k-mesh for the density of states): 17 s on 16 vCPUs (Intel Xeon).", "r²SCAN+SOC single point with density of states (18 atoms, 96 k-points, 768-point k-mesh for the density of states): 43 s on 16 vCPUs (AMD EPYC).", "Together these used 89 vCPU-minutes."]}}